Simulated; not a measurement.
{"formula": "Sc2NiIr5B2", "space_group": "P4/mbm", "property": "magnetic ground state among collinear orders", "method": {"name": "r²SCAN", "program": "dft", "known_error": "On metals of V to Ni other than oxides and halides in our tests, it told rightly whether a magnet has a net moment or is an antiferromagnet in 82 of 96, made strong magnets' net moments 14% too large on average, and gave moments to 13 of 22 that have no magnetic order. Its competing phases and elements may have used any of our builds. Put on one zero, their energies agreed within 0.13 meV per atom in nine of ten, but about one magnetic run in fifty ended in another state."}, "notes": ["The moments are spins alone, and a site's is that within a sphere whose radius is about 0.4 of its atom's shortest bond.", "The values with spin–orbit coupling rest on a further run, with no atom moved and the spins started along c. All the others leave it out.", "Plain r²SCAN's moments in the antiferromagnetic metals that we tested were about right where the measured ones are large, but 1 to 2 μB too high where those are about 2 μB or less. Plain r²SCAN also gives moments, small or large, to many metals that have no magnetic order."], "caution": "Some of these results are doubtful; see the notes after them.", "values": {"magnetic_order": "antiferromagnetic", "kind_of_order_is_decided_in_this_method": true, "net_moment_μB_per_formula_unit": 0.0, "site_moments_μB": {"Ni": [1.03, -1.03]}, "with_spin_orbit": {"sizes_of_spin_moments_μB": {"Ni": 1.02}}, "without_it_on_the_same_k_points": {"sizes_of_spin_moments_μB": {"Ni": 1.03}}, "list_of_orders": [{"order": "the ground state's order (spins opposed in all of the Ni–Ni pairs at 3.01 Å and none at 6.60 Å)", "energy_meV_per_magnetic_atom": -12.4}, {"order": "parallel spins", "energy_meV_per_magnetic_atom": 0}, {"order": "spins opposed in half of the Ni–Ni pairs at 3.01 Å and none at 6.60 Å", "energy_meV_per_magnetic_atom": 0.8}, {"order": "spins opposed in all of the Ni–Ni pairs at 3.01 Å and half at 6.60 Å", "energy_meV_per_magnetic_atom": 12.0}]}, "structure": {"cell": {"a": 9.354, "c": 2.988}, "sites": [["Sc", "4g", 0.1766, 0.6766, 0], ["Ni", "2a", 0, 0, 0], ["Ir", "2c", 0, 0.5, 0.5], ["Ir", "8j", 0.0693, 0.2147, 0.5], ["B", "4g", 0.3734, 0.8734, 0]], "relaxed_in": "r²SCAN", "starting_structure": "a calculated one from the Materials Project"}, "ground_state": {"method": "r²SCAN", "program": "dft", "energy_above_hull_meV_per_atom": 28}, "notes_on_the_results": {"notes": ["By their coarse meshes of k-points, the list's energies can be several meV off.", "Spins are opposed in all of the Ni–Ni pairs at 2.99 Å. The spins form alternating (001) layers, 3.0 Å apart.", "This is the lowest state found from eight collinear starts. The list's distances and energies, per Ni, are from rougher runs with fewer k-points, on the structure relaxed from parallel spins. With the two compared states relaxed and with the full k-points, this state lies 16.6 meV per Ni below parallel spins. The list leaves out further states, from +21 up."]}}